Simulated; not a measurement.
{"formula": "BeZnSi2As4", "space_group": "I-4", "property": "surface energy and band edges", "of": {"face": "(1 0 1)", "terminations": ["As, with Si at 0.65 Å beneath it as cut", "Zn, with As at 0.65 Å beneath it as cut"]}, "method": {"name": "r²SCAN on a slab", "program": "dft"}, "notes": ["The cut breaks 6.0 Zn–As (2.42 Å), 3.0 Be–As (2.28 Å) and 3.0 Si–As (2.37 Å) bonds per nm², for the two new faces together.", "The slab's two sides differ, so its energy and stress are their means, and any pair of numbers is in the order of the terminations.", "The slab is bare and stoichiometric. A learned potential (PET-OMat) chose its cut.", "The remaining notes are on the crystal's structure and ground state.", "The gap in r²SCAN is typically 20 to 30% too narrow, by our tests."], "caution": "Some of these results are doubtful; see the notes after them.", "values": {"mean_surface_energy_J_per_m2": null, "ionisation_energy_eV": null, "electron_affinity_eV": null}, "structure": {"cell": {"a": 5.464, "c": 10.814}, "sites": [["Be", "2a", 0, 0, 0], ["Zn", "2c", 0, 0.5, 0.25], ["Si", "2b", 0, 0, 0.5], ["Si", "2d", 0, 0.5, 0.75], ["As", "8g", 0.2374, 0.248, 0.8802]], "relaxed_in": "r²SCAN", "starting_structure": "a calculated one from the Open Quantum Materials Database", "slab": {"atoms": 40, "thickness_A": 24.4, "surface_cell": {"a": 5.46, "b": 6.65, "gamma": 114.3}}}, "ground_state": {"method": "r²SCAN", "program": "dft", "energy_above_hull_meV_per_atom": 10, "magnetic_order": "none"}, "notes_on_the_results": {"notes": ["As cut, the slab has an electric field inside, from a polar cut or from charge that passes between its sides, and it wasn't relaxed. Another termination of this face needn't have one. Such a field tilts a slab's levels, and makes its energy depend on its thickness. So its figures are unreliable, and none is given as a value."], "on_the_method": {"known_error": "None applies, since it gives no value."}}, "run_times": {"this_property": ["The learned potential PET-OMat, first guess at the structure, which DFT may not use (8 atoms): 8 s on 4 vCPUs (AMD EPYC).", "The learned potential PET-OMat, screening and relaxations of candidate slabs, 4 runs (at most 128 atoms): from 24 s (1 face) to 5.0 min (14 faces) on 16 vCPUs (AMD EPYC), summing to 7.7 min.", "r²SCAN single point, 27 runs: from 15 s (16 atoms, 105 k-points) to 5.1 min (80 atoms, 54 k-points, cell with vacuum) on 16 vCPUs (AMD EPYC), summing to 32 min.", "r²SCAN single point, 7 runs: from 17 s (8 atoms, 112 k-points) to 33 s (24 atoms, 9 k-points, cell with vacuum) on 4 vCPUs (AMD EPYC), summing to 2.8 min.", "r²SCAN relaxation in a fixed cell, 8 runs (cell with vacuum): from 23 s (24 atoms, 9 k-points, 6 steps) to 3.5 min (64 atoms, 15 k-points, 8 steps) on 16 vCPUs, summing to 16 min.", "r²SCAN single point with band energies, 4 runs (cell with vacuum): from 72 s (40 atoms, 25 k-points, bands at 20 k-points) to 3.4 min (80 atoms, 15 k-points, bands at 17 k-points) on 16 vCPUs (AMD EPYC), summing to 11 min.", "r²SCAN single point with band energies, 2 runs (8 atoms, bands at 1 k-point): 8 s (4×4×4 k-mesh) and 10 s (5×5×5 k-mesh) on 4 vCPUs (AMD EPYC).", "HSE06 single point with band energies (8 atoms, 5×5×5 k-mesh, bands at 4 k-points): 45 s on 16 vCPUs (AMD EPYC).", "HSE06 single point, 4 runs (cell with vacuum): from 7.8 min (24 atoms, 9 k-points) to 41 min (48 atoms, 6 k-points) on 16 vCPUs (AMD EPYC), summing to 1.8 h.", "Together these used 46 vCPU-hours.", "These runs were for 6 cuts of its faces together."]}}